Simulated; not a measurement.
{"film": "amorphous In–Ga–Zn oxide (In:Ga:Zn = 1:1:2)", "defect": "one added H", "method": "Plane-wave PAW DFT in VASP 6.6.1, with the potentials In_d, Ga_d_GW, Zn, O and H, at 450 eV, in a periodic amorphous cell of about 72 metal atoms, made self-consistent at the one k-point (¼, ¼, ¼). Each run begins with a rough one in PBEsol, which in a charged cell gives a BRMIX warning, as it starts from neutral atoms. Every run is a single point at a structure that r²SCAN relaxed in our DFT code, in a cell that a learned potential had quenched. A defect's structure is a minimum from a search about one site. It needn't be the lowest there, nor its charge the stable one. The cell has one defect for about 100 O, and a uniform background cancels any charge. Its O are matched to the perfect film's by the least movement, which also names any vacant site, and a distance from the defect is from the nearest of that site and its H. r²SCAN and LAK are meta-GGAs, and HSE06 is a screened hybrid. A shift is a core electron's binding energy, as XPS sees it, less its element's mean in the perfect cell. An initial-state shift has no hole, and is that of the depth of r²SCAN's 1s level, for the metals too. A shift with the hole comes from the cost in total energy of taking an electron from one atom's O 1s, In 3d, Ga 2p or Zn 2p shell and out of the cell, while the valence electrons relax, without spin, and the atoms and the other core electrons are held. That cost less the 1s level's depth is set against its mean over eight O, or two atoms of that metal, drawn at random from the perfect cell, and the difference is added to the initial-state shift. A defect's cell is aligned with the perfect one on the levels of the half of the atoms that lie furthest from the defect. The atoms described are any hydroxyl's O, the nearest metal to any H on metal and, where electrons are trapped, the nearby metal or pair of metals whose spheres gain most s electrons in r²SCAN. Beside an H, those must also match the metals that hold the electrons in our DFT code. If that leaves no O or no metal, the most changed one is added, which is that within 4 Å whose 1s level the defect moves most, up or down. In, Ga and Zn count as bonded to O within 2.65, 2.35 and 2.5 Å, and to H within 2.45, 2.2 and 2.25, and H to O within 1.3.", "film's_making": "The film is modelled by 8 cubic, periodic and stoichiometric cells of 162 atoms, with no surface and no hydrogen of their own. A learned potential cooled each from a melt, at 30 K/ps from 1,900 to 700 K, at no pressure. Most compositions were cooled more slowly, but those like this one then tend to crystallise. r²SCAN relaxed the cells to zero pressure, though a cube keeps a shear stress of about 1 GPa, and aged them: it put a vacancy (neutral, and +2) or a proton at each O, or a hydride beside each metal atom, relaxed, undid that and relaxed again, and kept any form that was over 0.04 eV lower with no O–O or metal–metal bond. A wider search can still find lower ones. A sputtered or ALD film isn't made so, and its structure may differ.", "known_errors": "An initial-state shift can have the wrong sign beside a defect: in our first 450 or so defects, r²SCAN's hole added 0.4 to 1.0 eV at a hydroxyl, and took 0.3 to 1.0 eV from a metal with trapped electrons, 0.2 ± 0.1 from a hydride's metal and 0.1 ± 0.2 from an O beside a vacancy. Beside a charged defect that was alone, with no free carriers, the shifts would be roughly 0.2 eV higher for each positive charge and lower for each negative one, which can be 100% of them, and that isn't added. The few drawn atoms leave the zero of the shifts with a hole unsure by about 0.04 eV, or 8% of a shift of 0.5 eV. In five defects' cells, a cutoff of 600 eV or four k-points moved r²SCAN's shifts by at most 0.01 eV, or 2% of their mean size. Between gases, such shifts were within about 5% of those of PySCF with all electrons, though each metal had only two or three gases. No larger cell was tried, and no second code has repeated a film.", "lab_check": "Against hydroxyls' measured O 1s shifts in eight crystalline hydroxides and oxyhydroxides, r²SCAN's were 14% (0.16 eV) off on average, mostly too small, which passes our bar of 25%. LAK's and HSE06's were 12% off. In amorphous InGaZnO₄, ZnGa₂O₄ and ZnAl₂O₄, seven separations of O 1s from a metal's line, less the same in that metal's own oxide, were 92% (0.23 eV) off in r²SCAN, which misses that bar, though the sources themselves scatter by 0.1 to 0.3 eV. The shifts of metal–metal bonds in GaSe and InSe had the right sign and were 33% too small, but are too few for a test. No shift at a vacancy or a hydride was checked.", "series": "XPS shifts: added H atoms in amorphous In–Ga–Zn oxide (In:Ga:Zn = 1:1:2)", "cell": {"name": "cell 6, site 116", "atoms_with_no_defect": "In18 Ga18 Zn36 O90", "side_Å": 12.8, "film's_density_g/cm³": 5.67}, "charge": "−1", "hydrogen_is": "H on metal", "atoms_within_4_Å_of_the_defect_or_described_below,_by_their_numbers_in_this_cell,_xyz_in_Å": "H 162: 0.00 0.00 0.00; Zn 47: -1.04 -0.16 -1.33; Zn 38: -0.77 -0.14 1.53; Zn 55: 1.38 1.93 1.19; O 113: 0.14 -1.44 -2.23; O 115: 0.36 1.09 2.52; O 116: -2.37 0.95 1.09; In 7: 1.45 -2.32 -0.84; O 77: 2.00 -1.86 1.08; O 128: -1.70 1.52 -1.93; Zn 65: -1.66 2.51 -0.02; O 136: 0.33 3.04 -0.15; O 154: -2.61 -1.31 -0.93; O 155: -1.03 -1.82 2.33; O 89: 2.94 1.05 0.40; Zn 44: 0.51 -2.83 1.84; O 106: -0.21 -3.54 -0.05; Zn 59: 1.45 -0.18 -3.38; O 100: 2.44 1.32 -2.47; Zn 49: 3.46 -0.64 1.49; Ga 27: 3.58 0.28 -1.30; O 145: 2.90 -1.29 -2.19; In 2: -1.72 -3.15 -1.48; In 6: -3.86 -0.34 0.44; In 5: 1.61 3.11 -1.83", "about_this_form": ["This form came from a search for H on metal, which usually isn't the lowest at this charge: in r²SCAN a hydroxyl beside a metal–metal bond is often lower."], "atoms": [{"line": "O 1s of atom 113", "is": "the most changed O within 4 Å", "neighbours_(and_how_many_O_each_metal_has)": "Zn at 1.96 Å (3 O), Zn at 2.07 Å (5 O), In at 2.11 Å (5 O), Zn at 2.16 Å (5 O), In at 2.63 Å (6 O)", "from_the_defect_Å": 2.66, "in_the_perfect_film": "Zn at 1.92 Å (4 O), Zn at 2.05 Å (5 O), In at 2.07 Å (5 O), In at 2.30 Å (6 O)", "moved_from_there_Å": 0.32, "initial-state_shift_in_r²SCAN_eV": -0.08, "of_which_the_change_from_the_perfect_film_eV": 0.24, "shift_with_the_hole_eV": {"r²SCAN": -0.23, "LAK": -0.25, "HSE06": -0.22}}, {"line": "Zn 2p of atom 47", "is": "the nearest metal to an H on metal", "neighbours": "O at 1.91, 1.96 and 1.99 Å; H at 1.69 Å; nearest metal Zn at 2.87 Å", "from_the_defect_Å": 1.69, "in_the_perfect_film": "O at 1.88, 1.92, 2.02 and 2.03 Å; nearest metal In at 2.99 Å", "moved_from_there_Å": 1.0, "initial-state_shift_in_r²SCAN_eV": 0.2, "of_which_the_change_from_the_perfect_film_eV": 0.4, "shift_with_the_hole_eV": {"r²SCAN": -0.09, "LAK": -0.12, "HSE06": -0.1}}], "other_atoms_within_4_Å": {"columns": "the atom (and its neighbours), its distance from the defect in Å, its initial-state shift in r²SCAN, and the change in that from the perfect film, in eV", "rows": ["Zn 38 (3 O and 1 H, was 4 O) 1.72 -0.25 -0.03", "Zn 55 (4 O) 2.65 -0.08 -0.02", "O 115 (GaZn2) 2.77 -0.54 -0.18", "O 116 (InZn3) 2.78 -0.28 -0.16", "In 7 (5 O) 2.87 -0.16 0.08", "O 77 (InZn2) 2.93 -0.59 -0.03", "O 128 (InZn3) 2.99 -0.01 -0.07", "Zn 65 (5 O) 3.01 0.14 0.07", "O 136 (In2Zn2) 3.06 0.49 -0.01", "O 154 (In2Zn2) 3.07 0.06 0.22", "O 155 (InZn2) 3.13 -0.77 -0.13", "O 89 (InGaZn2) 3.15 -0.27 0.00", "Zn 44 (4 O) 3.41 -0.53 0.17", "O 106 (In2Zn2) 3.54 -0.31 0.22", "Zn 59 (5 O) 3.68 -0.03 -0.13", "O 100 (InGaZn2) 3.71 0.09 0.07", "Zn 49 (4 O) 3.82 -0.34 -0.02", "Ga 27 (5 O) 3.82 0.18 0.03", "O 145 (In2GaZn) 3.86 0.06 -0.04", "In 2 (6 O) 3.88 0.12 0.31", "In 6 (5 O) 3.90 0.08 0.08", "In 5 (5 O) 3.95 0.55 0.06"]}, "initial-state_shifts_in_r²SCAN_of_the_cell's_90_O": {"mean_change_from_the_perfect_film_of_the_12_within_4_Å_eV": 0.01, "greatest_eV": {"here": 1.36, "at_the_same_sites_in_the_perfect_film": 1.36}, "number_over_+0.8_eV": {"here": 3, "at_the_same_sites_in_the_perfect_film": 3}}, "rough_addition_to_the_shifts_beside_the_defect_if_it_were_alone,_with_no_background_or_free_carriers,_as_a_point_charge_in_the_film's_calculated_static_permittivity_eV": -0.23, "mean_seconds_for_one_hole_on_16_vCPUs,_with_the_last_two_starting_from_r²SCAN's_orbitals": {"the start in PBEsol": 274, "r²SCAN": 439, "LAK": 448, "HSE06": 2678}, "run_times": ["r²SCAN ground state, with core levels and field gradients, in VASP, 2 runs (162 to 163 atoms): 575 to 601 s each on 16 vCPUs (AMD EPYC).", "single points with a core hole in r²SCAN, then LAK, then HSE06, in VASP, 2 runs (163 atoms): 3,386 to 4,297 s each on 16 vCPUs (AMD EPYC, Intel Xeon).", "LAK ground state, with core levels and field gradients, in VASP (163 atoms): 641 s on 16 vCPUs (Intel Xeon).", "HSE06 ground state, with core levels and field gradients, in VASP (163 atoms): 3,519 s on 16 vCPUs (AMD EPYC)."]}